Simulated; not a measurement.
{"formula": "ScPO4", "space_group": "P6_422", "property": "effective masses", "method": {"name": "r²SCAN without spin–orbit coupling or phonons, as the bare bands' conductivity masses, averaged over each edge's carriers at 300 K", "program": "The DFT code and BoltzTraP2 26.3.1"}, "notes": ["A carrier's mass is the harmonic mean over directions.", "The distance to the next band is the least at one k-point, among the states within 0.1 eV of the edge.", "A density-of-states mass gives the effective density of states at 300 K, and can lie under the conductivity mass where a band isn't parabolic.", "The remaining notes are on the crystal's structure and ground state.", "The gap in r²SCAN is typically 20 to 30% too narrow, by our tests."], "caution": "Some of these results are doubtful; see the notes after them.", "values": {"electron_mass_mₑ": 3.9, "electron_masses_by_direction_mₑ": {"in the ab plane": 4.1, "along c": 3.4}, "electron_density_of_states_mass_mₑ": 3.1, "effective_density_of_conduction_states_at_300_K_per_cm3": 1.4e+20, "conduction_bottom_at": "Γ", "distance_to_the_next_conduction_band_eV": 0.01, "hole_mass_mₑ": 5.1, "hole_masses_by_direction_mₑ": {"in the ab plane": 5.5, "along c": 4.4}, "hole_density_of_states_mass_mₑ": 9.5, "effective_density_of_valence_states_at_300_K_per_cm3": 7.3e+20, "valence_top_at": "Γ", "distance_to_the_next_valence_band_eV": 0.0}, "structure": {"cell": {"a": 5.501, "c": 12.234}, "sites": [["Sc", "3c", 0.5, 0, 0], ["P", "3d", 0.5, 0, 0.5], ["O", "12k", 0.1842, 0.4297, 0.7612]], "relaxed_in": "r²SCAN", "starting_structure": "a calculated one from the Open Quantum Materials Database"}, "ground_state": {"method": "r²SCAN", "program": "dft", "energy_above_hull_meV_per_atom": 156, "magnetic_order": "none"}, "notes_on_the_results": {"notes": ["Two bands meet at the valence top, to within 5 meV.", "The remaining notes are on the crystal's structure and ground state.", "The crystal lies 156 meV per atom above another structure of this formula, a measured one (COD 9001949) in space group I4_1/amd."], "on_the_method": {"known_error": "We have no test on bands as narrow as its electrons' and holes', whose masses depend strongly on the functional, and whose real carriers often hop as small polarons."}}, "run_times": {"this_property": ["r²SCAN single point with band energies, 2 runs (18 atoms, 32 k-points): 6 s (bands at 1 k-point) and 15 s (bands at 30 k-points) on 4 vCPUs (AMD EPYC).", "r²SCAN single point with band energies, 4 runs (18 atoms, 32 k-points): from 10 s (bands at 138 k-points) to 40 s (bands at 320 k-points) on 16 vCPUs, summing to 80 s.", "BoltzTraP2, band interpolation and Boltzmann transport (18 atoms, 15 bands, 204 irreducible k-points): 9 s on 4 vCPUs (AMD EPYC).", "Together these used 23 vCPU-minutes."]}}